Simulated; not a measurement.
{"series": "Ions by the loss of X from WX5, in the gas", "what_changes": "the ligand X", "about": "These values are gathered from the members' own records, and the series may have further members that aren't given here. A pair of members is compared in the methods that have both. The methods disagree on it if two put it in opposite orders, each by more than any stated margin, and it's otherwise too close to tell if one is within that margin. Signs are counted likewise. A percentage is null where the mean size is within the margin. Agreement between methods doesn't show that they're right.", "quantities": [{"quantity": "the threshold at 0 K of dissociative attachment, with the electron on what is lost, in eV", "methods_and_checks": ["A threshold is the least energy that an electron has to bring for the parts at rest, with no barrier or resonance calculated, and a negative one means that the step gives out energy. Single points in PySCF, in a triple-zeta basis with diffuse functions (quadruple zeta for CCSD(T)), on ωB97X-D3(BJ) structures, with a shared spin–orbit shift and, unless the value is vertical, zero-point energy. A member may never have been made. Each ion has the lowest form that any start reached. Other isomers weren't searched for, and may lie lower. Thresholds of attachment aren't checked against measurements."], "members": [{"member": "e⁻ + WH5 → WH4 + H⁻ (X = H)", "ωB97M-V": 1.51, "PBE0-D3(BJ)": 1.69, "r²SCAN-D4": 1.65, "B2GP-PLYP-D3(BJ)": 1.78, "CCSD(T)": 1.65}, {"member": "e⁻ + WMe5 → WMe4 + CH3⁻ (X = Me)", "ωB97M-V": 1.64, "PBE0-D3(BJ)": 1.74, "r²SCAN-D4": 1.7, "B2GP-PLYP-D3(BJ)": 1.82, "CCSD(T)": 1.74}, {"member": "e⁻ + WF5 → WF4 + F⁻ (X = F)", "ωB97M-V": 1.25, "PBE0-D3(BJ)": 1.47, "r²SCAN-D4": 1.59, "B2GP-PLYP-D3(BJ)": 1.29, "CCSD(T)": 1.2}, {"member": "e⁻ + WCl5 → WCl4 + Cl⁻ (X = Cl)", "ωB97M-V": -0.94, "PBE0-D3(BJ)": -0.74, "r²SCAN-D4": -0.65, "B2GP-PLYP-D3(BJ)": -0.63, "CCSD(T)": -0.79}, {"member": "e⁻ + WBr5 → WBr4 + Br⁻ (X = Br)", "ωB97M-V": -1.42, "PBE0-D3(BJ)": -1.17, "r²SCAN-D4": -1.14, "B2GP-PLYP-D3(BJ)": -0.96, "CCSD(T)": -1.26}, {"member": "e⁻ + WI5 → WI4 + I⁻ (X = I)", "ωB97M-V": -1.99, "PBE0-D3(BJ)": -1.7, "r²SCAN-D4": -1.84, "B2GP-PLYP-D3(BJ)": -1.31, "CCSD(T)": -1.82}], "agreement": {"margin": 0.05, "all methods": {"on_each_member's_sign": {"agree": 6, "disagree": 0}, "on_each_pair's_order": {"agree": 14, "disagree": 0, "too_close_to_tell": 1}}, "PBE0-D3(BJ) against ωB97M-V": {"on_each_member's_sign": {"agree": 6, "disagree": 0}, "on_each_pair's_order": {"agree": 14, "disagree": 0, "too_close_to_tell": 1}, "mean_difference": 0.207, "mean_absolute_difference_as_percent_of_the_mean_size": 14.2, "mean_absolute_difference_in_changes_between_members_as_percent_of_their_mean_size": 4.1}, "r²SCAN-D4 against ωB97M-V": {"on_each_member's_sign": {"agree": 6, "disagree": 0}, "on_each_pair's_order": {"agree": 14, "disagree": 0, "too_close_to_tell": 1}, "mean_difference": 0.21, "mean_absolute_difference_as_percent_of_the_mean_size": 14.4, "mean_absolute_difference_in_changes_between_members_as_percent_of_their_mean_size": 6.8}, "B2GP-PLYP-D3(BJ) against ωB97M-V": {"on_each_member's_sign": {"agree": 6, "disagree": 0}, "on_each_pair's_order": {"agree": 14, "disagree": 0, "too_close_to_tell": 1}, "mean_difference": 0.323, "mean_absolute_difference_as_percent_of_the_mean_size": 22.2, "mean_absolute_difference_in_changes_between_members_as_percent_of_their_mean_size": 14.0}, "CCSD(T) against ωB97M-V": {"on_each_member's_sign": {"agree": 6, "disagree": 0}, "on_each_pair's_order": {"agree": 15, "disagree": 0}, "mean_difference": 0.112, "mean_absolute_difference_as_percent_of_the_mean_size": 8.8, "mean_absolute_difference_in_changes_between_members_as_percent_of_their_mean_size": 4.4}}}, {"quantity": "the threshold at 0 K of dissociative ionisation, in eV", "methods_and_checks": ["A threshold is the least energy that an electron has to bring for the parts at rest, with no barrier or resonance calculated, and a negative one means that the step gives out energy. Single points in PySCF, in a triple-zeta basis with diffuse functions (quadruple zeta for CCSD(T)), on ωB97X-D3(BJ) structures, with a shared spin–orbit shift and, unless the value is vertical, zero-point energy. A member may never have been made. Each ion has the lowest form that any start reached. Other isomers weren't searched for, and may lie lower. The check that follows covers only the members that are marked as within it. On 16 measured thresholds of dissociative ionisation (of halomethanes, three hydrides and three carbonyls), ωB97M-V is off by a mean of 0.25 eV (2.1%), which passes the limit of 3% that was set beforehand, as do its trends."], "members": [{"member": "e⁻ + WH5 → WH4⁺ + H + 2 e⁻ (X = H)", "ωB97M-V": 11.18, "PBE0-D3(BJ)": 11.21, "r²SCAN-D4": 11.34, "B2GP-PLYP-D3(BJ)": 11.17, "CCSD(T)": 11.27}, {"member": "e⁻ + WMe5 → WMe4⁺ + CH3 + 2 e⁻ (X = Me)", "ωB97M-V": 8.3, "PBE0-D3(BJ)": 8.2, "r²SCAN-D4": 8.06, "B2GP-PLYP-D3(BJ)": 8.3, "CCSD(T)": 8.47}, {"member": "e⁻ + WF5 → WF4⁺ + F + 2 e⁻ (X = F)", "ωB97M-V": 13.65, "PBE0-D3(BJ)": 13.5, "r²SCAN-D4": 13.57, "B2GP-PLYP-D3(BJ)": 13.6, "CCSD(T)": 13.64}, {"member": "e⁻ + WCl5 → WCl4⁺ + Cl + 2 e⁻ (X = Cl)", "ωB97M-V": 10.9, "PBE0-D3(BJ)": 10.88, "r²SCAN-D4": 10.88, "B2GP-PLYP-D3(BJ)": 10.85, "CCSD(T)": 10.86}, {"member": "e⁻ + WBr5 → WBr4⁺ + Br + 2 e⁻ (X = Br)", "ωB97M-V": 9.81, "PBE0-D3(BJ)": 9.87, "r²SCAN-D4": 9.86, "B2GP-PLYP-D3(BJ)": 9.87, "CCSD(T)": 9.81}], "agreement": {"margin": 0.05, "all methods": {"on_each_member's_sign": {"agree": 5, "disagree": 0}, "on_each_pair's_order": {"agree": 10, "disagree": 0}}, "PBE0-D3(BJ) against ωB97M-V": {"on_each_member's_sign": {"agree": 5, "disagree": 0}, "on_each_pair's_order": {"agree": 10, "disagree": 0}, "mean_difference": -0.036, "mean_absolute_difference_as_percent_of_the_mean_size": 0.7, "mean_absolute_difference_in_changes_between_members_as_percent_of_their_mean_size": 4.6}, "r²SCAN-D4 against ωB97M-V": {"on_each_member's_sign": {"agree": 5, "disagree": 0}, "on_each_pair's_order": {"agree": 10, "disagree": 0}, "mean_difference": -0.026, "mean_absolute_difference_as_percent_of_the_mean_size": 1.0, "mean_absolute_difference_in_changes_between_members_as_percent_of_their_mean_size": 7.7}, "B2GP-PLYP-D3(BJ) against ωB97M-V": {"on_each_member's_sign": {"agree": 5, "disagree": 0}, "on_each_pair's_order": {"agree": 10, "disagree": 0}, "mean_difference": -0.01, "mean_absolute_difference_as_percent_of_the_mean_size": 0.3, "mean_absolute_difference_in_changes_between_members_as_percent_of_their_mean_size": 2.2}, "CCSD(T) against ωB97M-V": {"on_each_member's_sign": {"agree": 5, "disagree": 0}, "on_each_pair's_order": {"agree": 10, "disagree": 0}, "mean_difference": 0.042, "mean_absolute_difference_as_percent_of_the_mean_size": 0.6, "mean_absolute_difference_in_changes_between_members_as_percent_of_their_mean_size": 4.3}}}, {"quantity": "the threshold at 0 K of dissociative attachment, with the electron on what remains, in eV", "methods_and_checks": ["A threshold is the least energy that an electron has to bring for the parts at rest, with no barrier or resonance calculated, and a negative one means that the step gives out energy. Single points in PySCF, in a triple-zeta basis with diffuse functions (quadruple zeta for CCSD(T)), on ωB97X-D3(BJ) structures, with a shared spin–orbit shift and, unless the value is vertical, zero-point energy. A member may never have been made. Each ion has the lowest form that any start reached. Other isomers weren't searched for, and may lie lower. Thresholds of attachment aren't checked against measurements."], "members": [{"member": "e⁻ + WH5 → WH4⁻ + H (X = H)", "ωB97M-V": 1.32, "PBE0-D3(BJ)": 1.32, "r²SCAN-D4": 1.45, "B2GP-PLYP-D3(BJ)": 1.41, "CCSD(T)": 1.35}, {"member": "e⁻ + WMe5 → WMe4⁻ + CH3 (X = Me)", "ωB97M-V": 1.55, "PBE0-D3(BJ)": 1.71, "r²SCAN-D4": 1.63, "B2GP-PLYP-D3(BJ)": 1.64, "CCSD(T)": 1.48}, {"member": "e⁻ + WF5 → WF4⁻ + F (X = F)", "ωB97M-V": 2.55, "PBE0-D3(BJ)": 2.71, "r²SCAN-D4": 2.96, "B2GP-PLYP-D3(BJ)": 2.65, "CCSD(T)": 2.49}, {"member": "e⁻ + WCl5 → WCl4⁻ + Cl (X = Cl)", "note": "CCSD(T) is unsure, since its triples move it by 0.61 eV for this value.", "ωB97M-V": 0.35, "PBE0-D3(BJ)": 0.66, "r²SCAN-D4": 0.96, "B2GP-PLYP-D3(BJ)": 0.78, "CCSD(T)": 0.47}, {"member": "e⁻ + WBr5 → WBr4⁻ + Br (X = Br)", "note": "CCSD(T) is unsure, since its triples move it by 0.66 eV for this value.", "ωB97M-V": -0.66, "PBE0-D3(BJ)": -0.18, "r²SCAN-D4": 0.1, "B2GP-PLYP-D3(BJ)": 0.1, "CCSD(T)": -0.4}], "agreement": {"margin": 0.05, "all methods": {"on_each_member's_sign": {"agree": 4, "disagree": 1}, "on_each_pair's_order": {"agree": 10, "disagree": 0}}, "PBE0-D3(BJ) against ωB97M-V": {"on_each_member's_sign": {"agree": 5, "disagree": 0}, "on_each_pair's_order": {"agree": 10, "disagree": 0}, "mean_difference": 0.222, "mean_absolute_difference_as_percent_of_the_mean_size": 17.3, "mean_absolute_difference_in_changes_between_members_as_percent_of_their_mean_size": 14.6}, "r²SCAN-D4 against ωB97M-V": {"on_each_member's_sign": {"agree": 4, "disagree": 1}, "on_each_pair's_order": {"agree": 10, "disagree": 0}, "mean_difference": 0.398, "mean_absolute_difference_as_percent_of_the_mean_size": 30.9, "mean_absolute_difference_in_changes_between_members_as_percent_of_their_mean_size": 24.1}, "B2GP-PLYP-D3(BJ) against ωB97M-V": {"on_each_member's_sign": {"agree": 4, "disagree": 1}, "on_each_pair's_order": {"agree": 10, "disagree": 0}, "mean_difference": 0.294, "mean_absolute_difference_as_percent_of_the_mean_size": 22.9, "mean_absolute_difference_in_changes_between_members_as_percent_of_their_mean_size": 22.0}, "CCSD(T) against ωB97M-V": {"on_each_member's_sign": {"agree": 5, "disagree": 0}, "on_each_pair's_order": {"agree": 10, "disagree": 0}, "mean_difference": 0.056, "mean_absolute_difference_as_percent_of_the_mean_size": 8.4, "mean_absolute_difference_in_changes_between_members_as_percent_of_their_mean_size": 11.0}}}]}